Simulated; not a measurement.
{"formula": "Y2RuPt3Al4", "space_group": "P-4m2", "property": "plasma frequency and Fermi velocity", "method": {"name": "r²SCAN", "program": "The DFT code and BoltzTraP2 26.3.1", "known_error": "In our tests on 28 metals, its plasma frequencies missed the measured ones by 13% in the median and were mostly too high, most of all in the magnets Fe and FeSn, at 1.7 and 2.6 times the measured."}, "notes": ["BoltzTraP2 interpolated the bands from 126 irreducible k-points. The sums over the Fermi surface are at 300 K, without spin–orbit coupling. The plasma frequency is Drude's, unscreened. All electrons are taken to have one mean free path λ, which isn't calculated. Correlations that make electrons heavier are left out."], "values": {"plasma_frequency_eV": 4.16, "rms_fermi_velocity_1e5_m_per_s": 4.99, "resistivity_times_mean_free_path_1e-16_ohm_m2": 15.3, "lowest_plasma_frequency_eV": 3.48, "highest_plasma_frequency_eV": 4.46, "resistivity_times_mean_free_path_along_best_axis_1e-16_ohm_m2": 12.9, "resistivity_times_mean_free_path_along_worst_axis_1e-16_ohm_m2": 24.3}, "structure": {"cell": {"a": 4.265, "c": 9.981}, "sites": [["Y", "2g", 0, 0.5, 0.236], ["Ru", "1a", 0, 0, 0], ["Pt", "1b", 0.5, 0.5, 0], ["Pt", "2g", 0, 0.5, 0.633], ["Al", "1c", 0.5, 0.5, 0.5], ["Al", "1d", 0, 0, 0.5], ["Al", "2g", 0, 0.5, 0.8774]], "relaxed_in": "r²SCAN", "starting_structure": "a calculated one from the Alexandria database"}, "ground_state": {"method": "r²SCAN", "program": "dft", "energy_above_hull_meV_per_atom": 53, "magnetic_order": "none"}, "notes_on_the_results": {"notes": ["The plasma frequency is 4.46 eV in the ab plane and 3.48 along c, with a root mean square of 4.16. On their own k-mesh, these sums have 0.48 states per eV and atom at the Fermi level.", "The resistivity times λ is 12.9 × 10⁻¹⁶ Ω m² in the ab plane and 24.3 along c, with a harmonic mean of 15.3."]}, "run_times": {"this_property": ["r²SCAN single point with band energies (10 atoms, 256 k-points, bands at 50 k-points): 21 s on 4 vCPUs (AMD EPYC).", "r²SCAN single point with band energies, 2 runs (10 atoms, 256 k-points): 10 s (bands at 126 k-points) and 21 s (bands at 320 k-points) on 16 vCPUs (AMD EPYC).", "BoltzTraP2, band interpolation and Boltzmann transport, 2 runs (10 atoms, 9 bands): 5 s (126 irreducible k-points) and 6 s (50 irreducible k-points) on 4 vCPUs (AMD EPYC).", "Together these used 10 vCPU-minutes."]}}